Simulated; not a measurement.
{"title": "Selective deposition: the packing of a layer of OctPO₃H₂ [octylphosphonic acid] on amorphous HfO₂ with 6.7 OH per nm²", "series": [{"series": "Selective deposition: a layer of OctPO₃H₂ [octylphosphonic acid] on each surface", "what_changes": "the surface"}, {"series": "Selective deposition: a layer of each inhibitor on amorphous HfO₂ with 6.7 OH per nm²", "what_changes": "the inhibitor"}], "layer": "a layer of PC₈H₁₇O₃ and H from OctPO₃H₂, held by O–Hf bonds, in place of some of the face's OH", "equation": "OctPO₃H₂ + OH* → PC₈H₁₇O₃* + H* + H₂O", "notation": "A star marks what is bound to the surface. The bonds to the face that are named or listed are only those of each molecule's largest fragment.", "method": {"slab": "The slab was cut from a glass that the learned potential PET-MAD-S 1.6 quenched from the melt, and that r²SCAN+rVV10 relaxed to zero stress. Its lower part is held, and carries three split water molecules. That potential placed the water, and annealed the slab, and r²SCAN+rVV10 then chose among several forms. For this record DFT relaxed all but the 49 held atoms of the slab's 105 (Hf₂₈H₁₄O₆₃), in a periodic cell of 11.05 by 10.82 Å at 92° (1.19 nm²) that is 40 Å high.", "dft": "Plane-wave PAW DFT, with a cutoff of 540 eV (around which the plane waves fade out), the Γ point alone, Gaussian smearing of 0.01 eV and a dipole correction. Each gas is one molecule in a box, at the same cutoff. Structures were converged on r²SCAN+rVV10's own forces, nearly always to 0.04 eV/Å, and to 0.1 unless a doubt says otherwise, by our optimiser, in which a learned potential only chooses the next point. Each energy is then a single point with a search for lower electronic states, magnetic ones included. The values in HSE06-D3(BJ), optB88-vdW, rev-vdW-DF2 and ωB97M-V are such single points on r²SCAN+rVV10's structures, and not those methods' own minima or saddles.", "form": "Its form is the product of a first reaction on the clean face: condensation of its O–H with the face's O–H group, in whose relaxed product other bonds changed too (O–H formed and O–H parted). Our rule on r²SCAN+rVV10's rates picked it as the likeliest to last, of the forms that were calculated.", "search": "Molecules were added one at a time, from 549 starts in all, which the potential PET-MAD (PET-MAD-S 1.6, learned from r²SCAN without spin), with D3(BJ) added, relaxed and ranked. In that search each took the lowest site that was left, and the earlier ones kept theirs, though DFT may have preferred other sites at each coverage. The best were also annealed from 450 K with a second learned potential. At each listed coverage DFT took a few steps from the best few of each search, and relaxed the lowest. A lower packing may exist.", "lower_forms": "In r²SCAN+rVV10, the search for a precursor's reactions on this layer found the cell with 5 molecules 0.52 eV lower, the cell with 6 molecules 0.43 eV lower and the layer with a hole 0.52 eV lower. In r²SCAN+rVV10, a start from the packing of an inhibitor with other tails found the cell with 1 molecule 0.21 eV lower. DFT relaxed each such form, in which molecules or protons have moved, and perhaps some of the face's own atoms and bonds. The energies below are the lowest forms', but the structures, their other properties and the run times are the first search's."}, "known_errors": ["This method's transition states missed our check against measurements: r²SCAN+rVV10 put 18 of 19, mostly of small molecules on silicon and metals, lower against the gas than experiments do, and was off by 0.38 eV on average (76% of their mean size, or 3.7 decades in a rate at 250 °C), and rev-vdW-DF2 by 0.30 eV (59%). A second check judged r²SCAN+rVV10's mean errors by pass marks that we fixed beforehand. Its measurements are mostly of small molecules, and its desorptions mostly of weakly bound ones, near 200 K. The 55 free-energy barriers to desorption from metals were 22% off, mostly too high, which passes, but is no better than guessing one value for all (rev-vdW-DF2 was 30% off, mostly too low, and misses). Without Au and Ag r²SCAN+rVV10's error is 32%, which would miss. The 31 on bare oxides and graphite were 18% off, which passes (rev-vdW-DF2 was 29% off, and misses). The 20 prefactors of desorption were 1.5 decades off, mostly too high, which only just passes, but is no better than guessing one value for all. The 16 free-energy barriers to a first reaction on metals were 26% off, mostly too low, which misses (rev-vdW-DF2 was 26% off, mostly too low, and misses). The 14 free-energy barriers to a layer's decomposition on metals were 51% off, mostly too high, which misses, and is no better than guessing one value for all (rev-vdW-DF2 was 50% off, and misses). The worst was four times too high, in a perfect layer that left its fragments no free site, and 3 more layers gave no value. The 10 chances that a precursor reacts at a collision were 4.2 decades off, too high in 8, which misses, and is no better than guessing one value for all (rev-vdW-DF2 was 4.0 decades off, too high in 8, and misses). About half of those references are our estimates from the dose that saturates a face, whereas the calculation is for its best site. The 12 chances that H₂ or CH₄ reacts at a collision with a metal were 1.6 decades off, too high in 12, which passes (rev-vdW-DF2 was 1.0 decades off, too high in 10, and passes). The 43 full layers' densities were 27% off, which misses. On metals the outcome was right for 42 of 43 molecules that react on heating, and 18 of 27 that leave whole, which misses. Another 5 of its slowest cases hadn't ended. No rate was checked for a precursor of Mo, Ru or Hf, on a native oxide, or for any precursor on a layer.", "Of 30 random early layers that were searched again, twice as hard and from another seed, 28 (nine on conductors) were compared in r²SCAN+rVV10, as the other two had since been given another form. The full layer's count changed in 10 (36%), by one molecule in seven and by two in three, so its density is rough. At the same coverage the mean energy of adding moved by 0.05 eV on average (4% of its mean size), either way. The first molecule's moved by over 0.1 eV in five, and by 0.69 eV (32%) at most.", "This is one patch of 1.2 nm² of one glass, whose sites differ from each other and from other patches'.", "Every molecule takes one form, that of the first on the clean face, and counts only if it lies about as close to the face as that. Later reactions, such as further bonds to the face or cross-links, are left out, as are the barriers to adding each molecule. The cell holds a whole number of molecules, so the density comes in steps of 0.84 per nm². A real layer has disorder and gaps that so small a cell can't show.", "Energies are electronic ones, extrapolated to no smearing, with no zero-point, thermal or entropy terms and no spin–orbit coupling. They hold for this slab and coverage, and the slab's size wasn't varied for this case.", "These are calculated steps on ideal slabs, and no forecast of whether or where a film grows, even where the methods agree. A rule that we built on such steps called 22 of 50 published cases of selective deposition rightly (44%), where always saying “no selectivity” gets 25."], "doubts": ["Some of these results are doubtful; see the notes after them."], "coverages": {"about": "An energy of adding is the equation's, for each molecule that was added since the row before, and is negative where that is favourable. Heights are those of each molecule's top atom above the clean face's four highest heavy atoms. The hidden share and the widest opening (a circle's diameter) are of the molecules' van der Waals spheres, seen from straight above. The spacing is the mean distance to the nearest molecule's foot. Charges are Bader's, for each molecule's largest fragment. All but the energies are r²SCAN+rVV10's.", "in_order": [{"molecules": 0, "per_nm2": 0.0, "protons_on_the_face": {"O–H": 8}, "dipole_e_Å": 0.45, "levels_from_the_vacuum_eV": {"highest_filled": -5.68, "lowest_empty": -1.4}}, {"molecules": 1, "per_nm2": 0.8, "bonds_to_the_face": {"O–Hf": {"for_each_molecule": 3.0, "mean_Å": 2.12}}, "hydrogen_bonds": {"the face's O–H to its O": {"for_each_molecule": 1.0, "mean_Å": 2.06}}, "heights_Å": [3.8], "spacing_Å": 10.8, "hidden_share": 0.51, "widest_opening_Å": 6.0, "charge_e": -1.46, "protons_on_the_face": {"O–H": 8}, "dipole_e_Å": 0.19, "levels_from_the_vacuum_eV": {"highest_filled": -6.04, "lowest_empty": -1.77}}, {"molecules": 2, "per_nm2": 1.7, "bonds_to_the_face": {"O–Hf": {"for_each_molecule": 3.0, "mean_Å": 2.12}}, "hydrogen_bonds": {"the face's O–H to its O": {"for_each_molecule": 1.0, "mean_Å": 2.25}}, "heights_Å": [4.6, 5.1], "spacing_Å": 4.1, "hidden_share": 0.91, "widest_opening_Å": 1.7, "charge_e": -1.45, "protons_on_the_face": {"O–H": 8}, "dipole_e_Å": 0.34, "levels_from_the_vacuum_eV": {"highest_filled": -5.81, "lowest_empty": -1.53}}, {"molecules": 3, "per_nm2": 2.5, "bonds_to_the_face": {"O–Hf": {"for_each_molecule": 2.7, "mean_Å": 2.15}}, "hydrogen_bonds": {"the face's O–H to its O": {"for_each_molecule": 1.0, "mean_Å": 2.08}, "its O–H to the face's O": {"for_each_molecule": 0.3, "mean_Å": 1.74}}, "formulas_after_protons_moved": {"PC₈H₁₇O₃": 2, "PC₈H₁₈O₃": 1}, "heights_Å": [4.9, 6.5, 8.5], "spacing_Å": 4.2, "hidden_share": 0.99, "widest_opening_Å": 0.4, "charge_e": -1.22, "protons_on_the_face": {"O–H": 7}, "dipole_e_Å": 0.48, "levels_from_the_vacuum_eV": {"highest_filled": -5.65, "lowest_empty": -1.42}}, {"molecules": 4, "per_nm2": 3.3, "bonds_to_the_face": {"O–Hf": {"for_each_molecule": 2.5, "mean_Å": 2.19}}, "hydrogen_bonds": {"the face's O–H to its O": {"for_each_molecule": 0.8, "mean_Å": 1.79}, "its O–H to the face's O": {"for_each_molecule": 0.2, "mean_Å": 1.87}}, "formulas_after_protons_moved": {"PC₈H₁₇O₃": 2, "PC₈H₁₈O₃": 2}, "heights_Å": [4.2, 8.9, 9.8, 10.3], "spacing_Å": 3.8, "hidden_share": 1.0, "widest_opening_Å": 0.0, "charge_e": -1.1, "protons_on_the_face": {"O–H": 6}, "dipole_e_Å": 0.36, "levels_from_the_vacuum_eV": {"highest_filled": -5.91, "lowest_empty": -1.73}}, {"molecules": 5, "per_nm2": 4.2, "energy_of_adding": "In r²SCAN+rVV10 it's -1.42 eV between the first search's packings, and -1.94 between the lowest forms found. What lowered one of the two cells may lower the other too, so it probably lies between those.", "bonds_to_the_face": {"O–Hf": {"for_each_molecule": 2.2, "mean_Å": 2.18}, "P–Hf": {"for_each_molecule": 0.2, "mean_Å": 2.87}}, "hydrogen_bonds": {"the face's O–H to its O": {"for_each_molecule": 0.6, "mean_Å": 2.06}, "its O–H to the face's O": {"for_each_molecule": 0.4, "mean_Å": 1.73}}, "formulas_after_protons_moved": {"PC₈H₁₇O₃": 2, "PC₈H₁₈O₃": 2, "PC₈H₁₉O₃": 1}, "heights_Å": [8.8, 10.2, 10.3, 10.8, 11.6], "spacing_Å": 4.0, "hidden_share": 1.0, "widest_opening_Å": 0.2, "charge_e": -0.88, "protons_on_the_face": {"O–H": 4}, "dipole_e_Å": 0.39, "levels_from_the_vacuum_eV": {"highest_filled": -6.01, "lowest_empty": -1.45}}, {"molecules": 6, "per_nm2": 5.0, "is": "the full layer", "bonds_to_the_face": {"O–Hf": {"for_each_molecule": 2.2, "mean_Å": 2.2}}, "hydrogen_bonds": {"the face's O–H to its O": {"for_each_molecule": 0.2, "mean_Å": 1.49}, "its O–H to the face's O": {"for_each_molecule": 0.3, "mean_Å": 1.55}}, "formulas_after_protons_moved": {"PC₈H₁₇O₃": 2, "PC₈H₁₈O₃": 3, "PC₈H₁₉O₃": 1}, "heights_Å": [10.4, 10.4, 10.5, 10.8, 11.4, 11.7], "spacing_Å": 3.4, "hidden_share": 1.0, "widest_opening_Å": 0.0, "charge_e": -0.86, "protons_on_the_face": {"O–H": 3}, "dipole_e_Å": 0.18, "levels_from_the_vacuum_eV": {"highest_filled": -6.27, "lowest_empty": -1.76}}, {"molecules": 7, "per_nm2": 5.9, "is": "one more than the full layer", "energy_of_adding": "What lowered one of the two cells may lower the other too, so it probably lies between those.", "bonds_to_the_face": {"O–Hf": {"for_each_molecule": 2.3, "mean_Å": 2.21}}, "hydrogen_bonds": {"the face's O–H to its O": {"for_each_molecule": 0.4, "mean_Å": 1.62}, "its O–H to the face's O": {"for_each_molecule": 0.1, "mean_Å": 1.83}}, "formulas_after_protons_moved": {"PC₈H₁₇O₃": 4, "PC₈H₁₈O₃": 1, "PC₈H₁₉O₃": 2}, "heights_Å": [10.2, 11.1, 11.1, 12.0, 12.1, 12.1, 12.3], "spacing_Å": 3.3, "hidden_share": 0.99, "widest_opening_Å": 0.4, "charge_e": -0.95, "protons_on_the_face": {"O–H": 3}, "dipole_e_Å": 0.73, "levels_from_the_vacuum_eV": {"highest_filled": -5.51, "lowest_empty": -1.31}}]}, "full_layer": {"criterion": "By our own criterion the layer is full once further molecules would each gain over 1.0 eV less than the first, on average. That is, roughly and within bounds of our own, how much more weakly a molecule could bind and still be taken up and stay at 200 °C.", "molecules": 6, "per_nm2": 5.0, "count_by_each_method_among_the_listed_coverages": {"r²SCAN+rVV10": 5, "rev-vdW-DF2": 6, "optB88-vdW": 6, "HSE06-D3(BJ)": 5, "ωB97M-V": 6}}, "values": [{"quantity": "the energy of adding the first molecule"}, {"quantity": "the mean energy of adding a molecule, up to the full layer", "eV": {"r²SCAN+rVV10": -1.64, "rev-vdW-DF2": -1.44, "optB88-vdW": -1.82, "HSE06-D3(BJ)": -1.79, "ωB97M-V": -1.82}, "agreement": "The slab's 5 methods with dispersion agree on the sign, and span 0.38 eV, or 23% of r²SCAN+rVV10's value."}], "structure": {"about": "The full layer as r²SCAN+rVV10 relaxed it, in Å, without the hydrogens on carbon. The vacuum lies along +z.", "cell_in_the_plane": [[11.05, 0.0], [-0.3, 10.82]], "molecules": ["C 0.48 0.58 27.93; C 1.42 1.36 27.02; C 1.11 1.16 25.55; C 1.99 1.99 24.62; C 1.63 1.85 23.15; C 2.51 2.68 22.25; C 2.23 2.50 20.76; C 3.10 3.44 19.95; P 3.33 3.22 18.20; O 4.17 4.46 17.79; O 4.17 1.94 17.95; O 2.07 3.14 17.33; H 0.62 9.67 18.05", "C 10.97 4.99 27.00; C 9.99 4.19 26.16; C 10.06 4.56 24.68; C 9.05 3.83 23.80; C 9.10 4.29 22.35; C 8.04 3.66 21.46; C 8.08 4.23 20.05; C 7.08 3.56 19.10; P 7.32 3.90 17.36; O 6.27 3.03 16.58; O 6.76 5.30 16.92; O 8.76 3.80 16.99; H 9.03 7.34 18.93", "C 5.11 3.92 27.78; C 4.62 4.00 26.34; C 5.44 4.96 25.50; C 5.03 4.98 24.03; C 5.73 6.08 23.24; C 5.35 6.14 21.76; C 6.14 7.20 21.01; C 5.96 7.16 19.49; P 7.11 8.26 18.64; O 7.30 7.85 17.18; O 6.72 9.70 18.79; O 8.49 8.05 19.38; H 9.79 6.42 17.22", "C 7.95 7.50 26.98; C 8.77 8.55 26.24; C 8.45 8.60 24.75; C 9.21 9.68 24.00; C 8.86 9.74 22.52; C 9.52 10.90 21.79; C 9.03 11.02 20.36; C 9.74 12.11 19.57; P 9.58 11.88 17.82; O 10.46 10.61 17.54; O 8.19 11.69 17.27; O 10.30 13.03 17.04; H 1.36 1.05 16.17", "C 3.71 8.08 28.39; C 2.65 8.40 27.35; C 2.83 7.61 26.06; C 1.79 7.92 25.00; C 1.98 7.11 23.73; C 0.98 7.44 22.64; C 1.19 6.62 21.37; C 0.13 6.92 20.32; P 0.21 5.88 18.85; O 1.26 6.45 17.88; O 0.30 4.46 19.23; O -1.22 6.25 18.20; H -1.14 2.99 17.02", "C 6.50 0.42 27.59; C 6.55 0.69 26.09; C 5.49 -0.08 25.31; C 5.52 0.21 23.82; C 4.58 -0.67 22.99; C 4.70 -0.39 21.50; C 3.81 -1.25 20.60; C 4.13 -0.91 19.15; P 3.09 -1.47 17.82; O 3.14 -0.37 16.70; O 3.42 -2.80 17.16; O 1.70 -1.46 18.55; H 10.23 10.39 16.56"], "atoms_of_the_face_that_they_are_bonded_to": "Hf 4.87 4.70 15.90; Hf 2.24 9.85 14.63; Hf 7.39 6.76 15.41; Hf 7.83 0.13 15.27; Hf 4.84 1.27 16.07; O 1.49 1.22 15.22; Hf 1.79 3.50 15.29; Hf 1.75 6.84 15.91"}, "notes_on_the_results": {"doubts": ["A lone molecule's first product reacted further as DFT relaxed it, and the layer is of what it became. In a crowded layer that might not happen.", "Its first molecule's energy is -2.10 eV in r²SCAN+rVV10, where the separate calculation of its reactions on the clean face gave -2.58, at another site or in another pose or cell."]}, "run_times": ["search for a layer's packing with the learned potential PET-MAD and D3(BJ), 7 runs (135 to 315 atoms): 559 to 1,602 s each on 32 vCPUs (Intel Xeon).", "r²SCAN+rVV10 relaxation, with the learned potential PET-MAD choosing the steps, 3 runs (105 to 245 atoms): 109 to 622 s each on 16 vCPUs (AMD EPYC, Intel Xeon).", "r²SCAN+rVV10 single point, with a search for lower electronic states, 10 runs (105 to 301 atoms): 274 to 714 s each on 16 vCPUs (Intel Xeon).", "anneals by molecular dynamics, and relaxations with a learned potential, and not DFT, 7 runs (133 to 301 atoms): 83 to 144 s each on one shared H100.", "r²SCAN+rVV10 start of a relaxation, with the learned potential PET-MAD choosing the steps, 35 runs (133 to 301 atoms): 63 to 575 s each on 16 vCPUs (AMD EPYC, Intel Xeon).", "r²SCAN+rVV10 relaxation of a molecule in the DFT code, with the learned potential PET-MAD choosing the steps (31 atoms): 51 s on 16 vCPUs (AMD EPYC).", "r²SCAN+rVV10 single point of a molecule in the DFT code, with a search for lower electronic states (31 atoms): 38 s on 16 vCPUs (AMD EPYC).", "r²SCAN+rVV10 relaxation of a molecule in the DFT code, with the learned potential PET-MAD choosing the steps (3 atoms): 30 s on 8 vCPUs (Intel Xeon).", "r²SCAN+rVV10 single point of a molecule in the DFT code, with a search for lower electronic states (3 atoms): 82 s on 8 vCPUs (Intel Xeon).", "search for a layer's weakest molecule with the learned potential PET-MAD and D3(BJ) (285 atoms): 253 s on 16 vCPUs (AMD EPYC).", "rev-vdW-DF2 single point, with a search for lower electronic states, 8 runs (105 to 301 atoms): 53 to 291 s each on 16 vCPUs (AMD EPYC, Intel Xeon).", "optB88-vdW single point, with a search for lower electronic states, 8 runs (105 to 301 atoms): 86 to 408 s each on 16 vCPUs (AMD EPYC, Intel Xeon).", "HSE06-D3(BJ) single point, with a search for lower electronic states, 8 runs (105 to 301 atoms): 667 to 2,845 s each on 16 vCPUs (AMD EPYC, Intel Xeon).", "ωB97M-V single point, with a search for lower electronic states, 3 runs (105 to 189 atoms): 4,193 to 8,691 s each on 16 vCPUs (Intel Xeon).", "a run of the DFT code that needed more memory, 5 runs (161 to 301 atoms): 742 to 2,696 s each on 16 vCPUs (AMD EPYC, Intel Xeon).", "ωB97M-V single point, with a search for lower electronic states, 5 runs (161 to 301 atoms): 2,196 to 3,199 s each on 32 vCPUs (AMD EPYC, Intel Xeon).", "rev-vdW-DF2 single point of a molecule in the DFT code, with a search for lower electronic states (31 atoms): 36 s on 16 vCPUs (AMD EPYC).", "optB88-vdW single point of a molecule in the DFT code, with a search for lower electronic states (31 atoms): 35 s on 16 vCPUs (AMD EPYC).", "HSE06-D3(BJ) single point of a molecule in the DFT code, with a search for lower electronic states (31 atoms): 87 s on 16 vCPUs (AMD EPYC).", "ωB97M-V single point of a molecule in the DFT code, with a search for lower electronic states (31 atoms): 124 s on 16 vCPUs (AMD EPYC).", "rev-vdW-DF2 single point of a molecule in the DFT code, with a search for lower electronic states (3 atoms): 21 s on 8 vCPUs (AMD EPYC).", "optB88-vdW single point of a molecule in the DFT code, with a search for lower electronic states (3 atoms): 14 s on 8 vCPUs (Intel Xeon).", "HSE06-D3(BJ) single point of a molecule in the DFT code, with a search for lower electronic states (3 atoms): 21 s on 8 vCPUs (AMD EPYC).", "ωB97M-V single point of a molecule in the DFT code, with a search for lower electronic states (3 atoms): 62 s on 8 vCPUs (AMD EPYC)."]}